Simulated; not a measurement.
{"formula": "C9H10NO12Tb", "space_group": "P-1", "property": "refractive index and optical absorption", "method": {"name": "r²SCAN+rVV10 by independent particles, moved to HSE06's gap, without excitons, local fields, phonons or spin–orbit coupling", "program": "our DFT code", "known_error": "We have no test with 4f electrons held in the core, and in our tests on 54 other crystals with direct gaps over 1.2 eV, it missed the refractive index measured below the gap by 3% on average."}, "notes": ["Local fields would lower the index and the absorption most for light polarised perpendicular to its layers. In our tests on four layered semiconductors, that index less the one within the layers was 0.2 to 0.6 too high, so a large birefringence may be half the real one, and a small one many times too small or of the wrong sign. The 4f electrons of Tb are held in the core, so every transition from or to them is missing, and the real crystal can absorb light below these onsets.", "Coordinates of k are in the reciprocal axes of the conventional cell.", "The remaining notes are on the crystal's structure and ground state.", "Tb is calculated as trivalent, with its 4f electrons held in the core, so their moment and levels are left out. Its PAW file is pslibrary's, regenerated with an added f projector that was set by agreement with VASP.", "Tb's filled 4f level can really lie above the anions' bands, and narrow the gap greatly.", "The gap in r²SCAN+rVV10 is usually too narrow, unless a real 4f level lies inside it."], "structure": {"cell": {"a": 8.632, "b": 8.814, "c": 9.268, "alpha": 77.37, "beta": 81.16, "gamma": 70.31}, "sites": [["N", "2i", 0.0669, 0.2296, 0.4582], ["H", "2i", 0.2028, 0.6148, 0.0032], ["H", "2i", 0.178, 0.9822, 0.9205], ["H", "2i", 0.2205, 1.0382, 0.0574], ["H", "2i", 0.2439, 0.4666, 0.8322], ["H", "2i", 0.372, 0.6745, 0.3458], ["H", "2i", 0.407, 0.3254, 0.0095], ["H", "2i", 0.3572, 0.5771, 0.8141], ["H", "2i", 0.401, 0.0713, 0.8387], ["H", "2i", 0.4326, 0.1671, 0.6793], ["H", "2i", 0.4431, 0.8433, 0.9626], ["Tb", "2i", 0.354, 0.165, 0.3301], ["C", "2i", 0.009, 0.1154, 0.2699], ["C", "2i", 0.0313, 0.299, 0.5776], ["C", "2i", 0.049, 0.8053, 0.595], ["C", "2i", 0.1254, 0.6658, 0.3467], ["C", "2i", 0.1663, 0.5844, 0.2139], ["C", "2i", 0.1714, 0.3354, 0.6248], ["C", "2i", 0.2102, 0.7712, 0.5285], ["C", "2i", 0.2482, 0.7011, 0.4014], ["C", "2i", 0.3431, 0.8086, 0.587], ["O", "2i", 0.0898, 0.927, 0.7821], ["O", "2i", 0.1427, 0.4014, 0.7354], ["O", "2i", 0.1552, 0.6824, 0.0873], ["O", "2i", 0.1601, 0.0985, 0.2234], ["O", "2i", 0.219, 0.4344, 0.2286], ["O", "2i", 0.2652, 1.0016, 0.962], ["O", "2i", 0.3023, 0.51, 0.8897], ["O", "2i", 0.3085, 0.2931, 0.5464], ["O", "2i", 0.3729, 0.9412, 0.5316], ["O", "2i", 0.4326, 0.7027, 0.6797], ["O", "2i", 0.4473, 0.2213, 0.0769], ["O", "2i", 0.4885, 0.0799, 0.7574]], "relaxed_in": "r²SCAN+rVV10", "starting_structure": "a measured one from the Crystallography Open Database"}, "values": {"refractive_index_at_long_wavelengths": 1.69, "electronic_permittivity": 2.84, "refractive_index_at_589_nm": 1.72, "refractive_index_at_589_nm_by_polarisation": {"at 43° from b": 1.58, "at 35° from a": 1.76, "at 37° from c": 1.8}, "birefringence_at_long_wavelengths": 0.198, "birefringence_at_589_nm": 0.223, "abbe_number": 31, "onset_of_direct_absorption_at_1_per_μm_eV": 5.01, "onset_above_band_gap_eV": 0.39, "onset_of_direct_absorption_at_10_per_μm_eV": 5.05, "direct_absorption_at_589_nm_per_μm": 0, "efficiency_of_an_ideal_solar_cell_0.5_μm_thick_by_direct_absorption_percent": 0.0}, "ground_state": {"method": "r²SCAN+rVV10", "program": "our DFT code", "energy_above_hull_meV_per_atom": 101, "magnetic_order_without_4f_moments": "none"}, "notes_on_the_results": {"notes": ["Every transition is moved up by 1.24 eV, which makes the least direct gap 4.74 eV, as in HSE06. The band gap in HSE06 is 4.61 eV, and without phonons nothing is absorbed between the two.", "The transition across r²SCAN+rVV10's least direct gap, at the zone-boundary point k = (0, 0.5, 0.5), is forbidden or nearly so: its Kane energy 2|p|²/m is under 0.01 eV. No transition at that point up to 3.0 eV higher has a mean Kane energy of 1 eV.", "Some polarisation reaches 1 per μm at 4.81 eV, and at 5.05 eV all of them do, a spread of 0.24 eV. The first polarisation lies at 30° from b and the last at 52° from a, 88° apart. In between, the strongest absorption falls back to 1.1 per μm, at 4.90 eV.", "Up to 12 eV, the mean ε₂, smoothed by 0.1 eV, has 5 peaks, of which the lowest in energy and the most prominent are 2.7 at 5.7 eV, 1.9 at 6.8 eV, 1.9 at 8.2 eV and 2.0 at 10.9 eV.", "The onsets share the error of HSE06's gap. In our tests on crystals other than halides to which it gave 4 to 6 eV, HSE06 missed 14 measured band gaps by 0.4 eV on average, nearly always too narrow, and 28 edges of absorption by as much, either way."]}, "run_times": {"this_property": ["Our DFT code, HSE06 single point with band energies (66 atoms, 8 k-points, bands at 7 k-points): 8.4 min on 16 vCPUs (AMD EPYC).", "Our DFT code, r²SCAN+rVV10 single point with independent-particle optics (66 atoms, 36 k-points, 302 bands, k·p interpolation between the k-points): 83 s on 16 vCPUs (AMD EPYC).", "Our DFT code, r²SCAN+rVV10 single point with independent-particle optics (66 atoms, 36 k-points, 1 k-point for the optics, 102 empty bands): 71 s on 16 vCPUs (AMD EPYC).", "Together these used 2.9 vCPU-hours."]}}